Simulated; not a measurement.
{"material": "amorphous BeSiO₃ on SiGe", "family": "amorphous insulators on silicon, germanium and other cubic channels", "design": {"channel": "SiGe", "host": "Be", "guest": "Si", "share": 0.5, "nitrogen": 0}, "what": "one periodic stack of amorphous BeSiO₃ and SiGe(001), with two interfaces", "formula": "Be30Ge44O106Si74", "method": "A stack is periodic, with two abrupt interfaces on SiGe(001), and has no native oxide, interlayer, hydrogen or fixed charge. The insulator has just enough extra anions to take the electrons of the faces' cut bonds. The channel is an unstrained, ordered cell of eight atoms, and not a random alloy. The insulator was melted and quenched between the faces by the learned potential PET-MAD, with every mass set to 25 u, under restraints that keep the channel whole, its back bonds free of anions, the anions apart and the film unpolarised. Then r²SCAN relaxed it for up to about eight steps at one k-point, with the channel's inner planes held, and lined up the two sides by the potentials at their atoms. The insulator's edges are medians over 6 cells of the glass alone, which PET-MAD quenched and r²SCAN relaxed. They are from PBE0 with 1/ε∞ of exact exchange, in one snapshot of PET-MAD's zero-point and 300 K vibrations. The channel's edges are HSE06's at r²SCAN's lattice, with the valence edge raised as spin–orbit coupling raises r²SCAN's. The code is our DFT code, but for the channel's lattice and spin–orbit shift and the glass's ε∞, which are VASP's.", "check_against_measurements": {"summary": "This method failed its check, against internal photoemission from one group on 12 channels and photoemission from seven groups on silicon. Between channels, a change in the insulator's conduction edge over the channel's valence edge was 0.68 eV off (root mean square), where 0.5 was allowed and predicting no change gives 0.70. A change of insulator was 0.69 eV off for electrons, against 0.64, and 0.87 for holes, against 0.92. Without silica, both were about twice as far off as predicting no change. Against internal photoemission, the conduction edges of insulators other than silica lay 0.5 eV too low on silicon, on average, and 0.5 eV too high on germanium. Barriers for holes were 0.7 eV too high on average, and Al₂O₃'s and HfO₂'s on silicon 0.9 to 2.3 eV too high. Nine of the alloy channels weren't compared, SiGe among them. The channel's gap, which the barrier for electrons subtracts, is unchecked, as are the density, the permittivity and the bonds.", "properties": {}}, "caveats": ["The potential feels no long-range field, and it sets where the ions near the interface end up, and so the interface's dipole. Melting eight pairs again in r²SCAN moved their mean barriers by up to 0.7 eV, and the standard errors leave that out.", "A stack has a gap if r²SCAN gives it over 0.3 eV at its one k-point. The others are averaged in, and the mean is unsound if they are the majority.", "By our own rule, a cell is partly crystallised if its cations' strongest Bragg peak is over half a perfect crystal's. Glassy ones have 0.15 to 0.4 of it, and some lie between.", "The hybrid's gaps of these glasses can miss those of real films by about 2 eV either way. Silica's is 9.9 eV against a measured 8.9 (Afanas'ev and Stesmans, 2000)."], "this_stack": {"electron_barrier_ev": 3.137, "hole_barrier_ev": 4.966, "r2scan_gap_at_one_k_point_ev": 0.579}, "mean_of_all_stacks": {"electron_barrier_ev": 3.663, "hole_barrier_ev": 4.439, "percent_with_a_gap": 90.0}, "partly_crystallised": false, "strongest_bragg_peak_of_the_cations": 0.156, "mean_atom_of_the_channel_faces": {"bonds_to_insulator_anions": 1.938, "bonds_to_insulator_cations": 0.0, "bonds_along_the_face": 0.0, "share_with_under_four_bonds": 0.062}, "largest_force_left_ev_angstrom": 0.089, "quench_ps": 13.8, "structure_from_learned_potential": {"lattice_angstrom": [[11.106, 0.0, 0.0], [0.0, 11.106, 0.0], [0.0, 0.0, 33.422]], "sites_fractional": [["Si", 0.9854, 0.9794, 0.4168], ["Ge", 0.2734, 0.2715, 0.4135], ["Si", 0.0321, 0.518, 0.4242], ["Ge", 0.2475, 0.7283, 0.4113], ["Si", 0.5283, 0.0089, 0.4196], ["Ge", 0.7363, 0.223, 0.4193], ["Si", 0.4832, 0.4772, 0.4167], ["Ge", 0.7762, 0.7728, 0.4152], ["Si", 0.1201, 0.3805, 0.376], ["Ge", 0.3907, 0.1197, 0.3762], ["Si", 0.122, 0.874, 0.375], ["Ge", 0.386, 0.6128, 0.3705], ["Si", 0.6238, 0.3682, 0.3776], ["Ge", 0.881, 0.1199, 0.3749], ["Si", 0.6272, 0.8775, 0.374], ["Ge", 0.8915, 0.6213, 0.3784], ["Si", 0.0031, 0.25, 0.3343], ["Ge", 0.2495, 0.0023, 0.3346], ["Si", 0.0043, 0.7474, 0.333], ["Ge", 0.244, 0.4984, 0.3315], ["Si", 0.5048, 0.2502, 0.3331], ["Ge", 0.7487, 0.0024, 0.3321], ["Si", 0.5063, 0.7504, 0.3328], ["Ge", 0.75, 0.5009, 0.3364], ["Si", 0.1223, 0.125, 0.2908], ["Ge", 0.3778, 0.375, 0.2908], ["Si", 0.1223, 0.625, 0.2908], ["Ge", 0.3778, 0.875, 0.2908], ["Si", 0.6223, 0.125, 0.2908], ["Ge", 0.8778, 0.375, 0.2908], ["Si", 0.6223, 0.625, 0.2908], ["Ge", 0.8778, 0.875, 0.2908], ["Si", 0.0027, 0.0, 0.2492], ["Ge", 0.2472, 0.25, 0.2492], ["Si", 0.0027, 0.5, 0.2492], ["Ge", 0.2472, 0.75, 0.2492], ["Si", 0.5027, 0.0, 0.2492], ["Ge", 0.7472, 0.25, 0.2492], ["Si", 0.5027, 0.5, 0.2492], ["Ge", 0.7472, 0.75, 0.2492], ["Si", 0.1223, 0.375, 0.2077], ["Ge", 0.3778, 0.125, 0.2077], ["Si", 0.1223, 0.875, 0.2077], ["Ge", 0.3778, 0.625, 0.2077], ["Si", 0.6223, 0.375, 0.2077], ["Ge", 0.8778, 0.125, 0.2077], ["Si", 0.6223, 0.875, 0.2077], ["Ge", 0.8778, 0.625, 0.2077], ["Si", 0.0027, 0.25, 0.1661], ["Ge", 0.2472, 0.0, 0.1661], ["Si", 0.0027, 0.75, 0.1661], ["Ge", 0.2472, 0.5, 0.1661], ["Si", 0.5027, 0.25, 0.1661], ["Ge", 0.7472, 0.0, 0.1661], ["Si", 0.5027, 0.75, 0.1661], ["Ge", 0.7472, 0.5, 0.1661], ["Si", 0.1223, 0.125, 0.1246], ["Ge", 0.3778, 0.375, 0.1246], ["Si", 0.1223, 0.625, 0.1246], ["Ge", 0.3778, 0.875, 0.1246], ["Si", 0.6223, 0.125, 0.1246], ["Ge", 0.8778, 0.375, 0.1246], ["Si", 0.6223, 0.625, 0.1246], ["Ge", 0.8778, 0.875, 0.1246], ["Si", 0.9972, 0.003, 0.0845], ["Ge", 0.2543, 0.2423, 0.0838], ["Si", 0.9981, 0.5023, 0.0821], ["Ge", 0.2476, 0.7518, 0.0837], ["Si", 0.5031, 0.9982, 0.083], ["Ge", 0.746, 0.2552, 0.0827], ["Si", 0.4982, 0.5071, 0.0838], ["Ge", 0.75, 0.751, 0.0806], ["Si", 0.1277, 0.3707, 0.0463], ["Ge", 0.381, 0.1181, 0.0401], ["Si", 0.1138, 0.8745, 0.0454], ["Ge", 0.3877, 0.6409, 0.0411], ["Si", 0.6138, 0.3827, 0.0433], ["Ge", 0.8808, 0.1308, 0.0429], ["Si", 0.6252, 0.8823, 0.0403], ["Ge", 0.8757, 0.626, 0.0359], ["Si", 0.0227, 0.239, 0.0047], ["Ge", 0.2153, 0.0165, 0.003], ["Si", 0.0452, 0.7182, 0.0024], ["Ge", 0.2531, 0.499, 0.0055], ["Si", 0.5221, 0.236, 0.0034], ["Ge", 0.7351, 0.0323, 0.9998], ["Si", 0.5151, 0.7593, 0.9967], ["Ge", 0.7069, 0.5301, 0.998], ["O", 0.1101, 0.8917, 0.5362], ["Be", 0.8162, 0.1738, 0.7498], ["O", 0.6453, 0.3433, 0.6453], ["O", 0.2942, 0.2154, 0.9109], ["Be", 0.4801, 0.6046, 0.668], ["O", 0.7106, 0.1146, 0.7258], ["Be", 0.4189, 0.6309, 0.4774], ["O", 0.9932, 0.9392, 0.9212], ["O", 0.5033, 0.9811, 0.5927], ["Si", 0.7625, 0.4665, 0.9028], ["O", 0.9015, 0.774, 0.5329], ["O", 0.5348, 0.6126, 0.8181], ["Si", 0.8522, 0.9023, 0.9249], ["Si", 0.7858, 0.1085, 0.5676], ["O", 0.6156, 0.6975, 0.8949], ["O", 0.9308, 0.3266, 0.5308], ["O", 0.721, 0.4766, 0.9485], ["O", 0.3115, 0.7425, 0.4609], ["Be", 0.2035, 0.2786, 0.8871], ["Si", 0.9253, 0.3139, 0.5797], ["O", 0.392, 0.728, 0.7682], ["Be", 0.0365, 0.5854, 0.8022], ["Be", 0.7836, 0.3548, 0.6463], ["Be", 0.7086, 0.7017, 0.638], ["Be", 0.3556, 0.4132, 0.4885], ["Be", 0.4904, 0.6453, 0.7387], ["Si", 0.3035, 0.8641, 0.8651], ["Be", 0.5343, 0.7129, 0.5456], ["O", 0.836, 0.3166, 0.7433], ["O", 0.7253, 0.7233, 0.4604], ["O", 0.5726, 0.8368, 0.7987], ["Si", 0.54, 0.4851, 0.7946], ["Si", 0.9417, 0.7973, 0.7732], ["Si", 0.4678, 0.7424, 0.81], ["O", 0.4614, 0.5077, 0.754], ["O", 0.3638, 0.3083, 0.5194], ["Si", 0.6633, 0.8143, 0.7605], ["Si", 0.8132, 0.6682, 0.5483], ["O", 0.0762, 0.2805, 0.8993], ["O", 0.0614, 0.6997, 0.5825], ["Be", 0.1395, 0.9563, 0.8068], ["O", 0.1081, 0.6674, 0.5079], ["O", 0.75, 0.9777, 0.585], ["O", 0.2497, 0.1363, 0.7153], ["O", 0.8012, 0.2818, 0.4621], ["O", 0.3037, 0.8951, 0.7171], ["O", 0.4263, 0.6953, 0.6983], ["O", 0.6399, 0.8123, 0.6258], ["Si", 0.8965, 0.8161, 0.6864], ["O", 0.8865, 0.8825, 0.4311], ["Be", 0.2172, 0.97, 0.5323], ["O", 0.6302, 0.8965, 0.7222], ["Be", 0.6972, 0.6249, 0.7013], ["O", 0.076, 0.2555, 0.7455], ["Be", 0.4938, 0.6469, 0.8824], ["O", 0.2088, 0.0992, 0.5162], ["O", 0.1868, 0.8151, 0.8914], ["O", 0.0287, 0.3724, 0.6091], ["O", 0.1505, 0.6069, 0.433], ["O", 0.8007, 0.8551, 0.8808], ["O", 0.7826, 0.0062, 0.9496], ["O", 0.6233, 0.1114, 0.4344], ["O", 0.4725, 0.0776, 0.7288], ["Si", 0.9872, 0.3614, 0.9235], ["O", 0.3202, 0.5425, 0.4942], ["O", 0.232, 0.3625, 0.8465], ["Be", 0.1429, 0.1127, 0.4756], ["O", 0.3884, 0.9435, 0.8916], ["O", 0.6459, 0.1646, 0.9938], ["Si", 0.4258, 0.2077, 0.9277], ["Be", 0.9687, 0.3406, 0.7199], ["O", 0.3821, 0.3808, 0.4381], ["Be", 0.4003, 0.4371, 0.7169], ["O", 0.4587, 0.8388, 0.9623], ["O", 0.798, 0.8375, 0.7744], ["O", 0.1179, 0.1384, 0.9903], ["O", 0.0412, 0.5255, 0.8463], ["O", 0.4967, 0.733, 0.5006], ["Be", 0.9279, 0.4581, 0.5066], ["O", 0.6161, 0.603, 0.6558], ["O", 0.9018, 0.1195, 0.7777], ["O", 0.2615, 0.9031, 0.822], ["O", 0.3865, 0.1968, 0.5922], ["O", 0.4592, 0.9356, 0.4528], ["Be", 0.4326, 0.9518, 0.9341], ["O", 0.5214, 0.5618, 0.4531], ["O", 0.292, 0.966, 0.5912], ["Si", 0.3115, 0.7495, 0.7247], ["Si", 0.9648, 0.6907, 0.6171], ["O", 0.1291, 0.0938, 0.8039], ["Be", 0.6328, 0.7024, 0.4902], ["O", 0.0151, 0.3004, 0.8173], ["O", 0.7905, 0.7135, 0.681], ["O", 0.6704, 0.6873, 0.538], ["O", 0.0608, 0.4413, 0.7], ["O", 0.8964, 0.3448, 0.6705], ["O", 0.2682, 0.3906, 0.7212], ["O", 0.5885, 0.2984, 0.7384], ["Si", 0.6457, 0.3241, 0.596], ["Si", 0.2299, 0.2583, 0.7409], ["O", 0.2164, 0.2283, 0.4611], ["O", 0.1344, 0.6078, 0.0107], ["O", 0.8377, 0.95, 0.6872], ["O", 0.1266, 0.4889, 0.7821], ["O", 0.0524, 0.0471, 0.452], ["O", 0.4658, 0.0813, 0.9464], ["Si", 0.7045, 0.3847, 0.743], ["O", 0.3076, 0.2607, 0.7809], ["Si", 0.0503, 0.7629, 0.5372], ["Si", 0.0041, 0.4349, 0.6543], ["Si", 0.64, 0.9481, 0.6153], ["O", 0.6783, 0.4509, 0.7858], ["O", 0.8318, 0.5988, 0.8888], ["Si", 0.5166, 0.4071, 0.8757], ["O", 0.0227, 0.5025, 0.9257], ["O", 0.8597, 0.3618, 0.8983], ["O", 0.4603, 0.4703, 0.6778], ["O", 0.8104, 0.7695, 0.9447], ["Be", 0.4061, 0.8432, 0.483], ["O", 0.9405, 0.6598, 0.7874], ["O", 0.9019, 0.1727, 0.5903], ["Si", 0.0267, 0.1799, 0.7891], ["O", 0.5362, 0.3796, 0.5727], ["O", 0.0671, 0.7555, 0.9565], ["Si", 0.3817, 0.0688, 0.6117], ["O", 0.8229, 0.6748, 0.5995], ["O", 0.4502, 0.2994, 0.967], ["O", 0.6296, 0.6789, 0.7419], ["O", 0.2097, 0.6486, 0.7247], ["O", 0.4457, 0.5206, 0.8923], ["Be", 0.9802, 0.557, 0.8871], ["O", 0.0322, 0.8774, 0.7974], ["O", 0.857, 0.5413, 0.5329], ["O", 0.6028, 0.6472, 0.9857], ["O", 0.8043, 0.1194, 0.5211], ["O", 0.9814, 0.5725, 0.6443], ["O", 0.9767, 0.798, 0.7252], ["Si", 0.7042, 0.9959, 0.6973], ["O", 0.9737, 0.8067, 0.6457], ["Be", 0.2797, 0.2105, 0.5042], ["O", 0.3547, 0.9073, 0.5236], ["Be", 0.5998, 0.4596, 0.6699], ["Be", 0.4266, 0.2968, 0.5618], ["O", 0.3749, 0.047, 0.6585], ["O", 0.4713, 0.3887, 0.8259], ["O", 0.4002, 0.7442, 0.8537], ["Be", 0.5745, 0.1648, 0.7322], ["O", 0.7946, 0.3768, 0.5975], ["O", 0.9839, 0.4657, 0.4649], ["Si", 0.3532, 0.0351, 0.7068], ["Si", 0.3961, 0.8832, 0.5691], ["Be", 0.3379, 0.3268, 0.8174], ["O", 0.2175, 0.946, 0.9553], ["O", 0.5105, 0.2741, 0.8936], ["Si", 0.7527, 0.727, 0.9005], ["Be", 0.8456, 0.2333, 0.5013], ["O", 0.6396, 0.0328, 0.6552], ["O", 0.4467, 0.7533, 0.5777], ["O", 0.9585, 0.3103, 0.9686], ["Si", 0.1078, 0.4089, 0.8243], ["O", 0.6574, 0.4422, 0.8711], ["Si", 0.119, 0.8679, 0.9303], ["Be", 0.2114, 0.6287, 0.4831], ["O", 0.7037, 0.4804, 0.7064], ["O", 0.6669, 0.187, 0.5826], ["Be", 0.1681, 0.5087, 0.7308]]}, "structure_after_r2scan": {"lattice_angstrom": [[11.106, 0.0, 0.0], [0.0, 11.106, 0.0], [0.0, 0.0, 33.422]], "sites_fractional": [["Si", 0.9784, 0.9752, 0.4153], ["Ge", 0.271, 0.2723, 0.4117], ["Si", 0.0277, 0.514, 0.4192], ["Ge", 0.2391, 0.7278, 0.4067], ["Si", 0.5236, 0.0114, 0.4169], ["Ge", 0.7302, 0.2237, 0.4168], ["Si", 0.479, 0.4804, 0.4164], ["Ge", 0.77, 0.7711, 0.4138], ["Si", 0.1193, 0.3765, 0.3741], ["Ge", 0.3872, 0.1226, 0.375], ["Si", 0.1166, 0.874, 0.3733], ["Ge", 0.3842, 0.6149, 0.3696], ["Si", 0.6209, 0.3707, 0.3773], ["Ge", 0.8772, 0.12, 0.3745], ["Si", 0.6249, 0.8768, 0.3735], ["Ge", 0.8864, 0.6233, 0.3772], ["Si", 0.0005, 0.2472, 0.3331], ["Ge", 0.2476, 0.0015, 0.3336], ["Si", 0.0016, 0.7461, 0.3318], ["Ge", 0.2437, 0.4965, 0.3306], ["Si", 0.5034, 0.2515, 0.3324], ["Ge", 0.7471, 0.0007, 0.3314], ["Si", 0.5063, 0.751, 0.3319], ["Ge", 0.7484, 0.5004, 0.3353], ["Si", 0.1223, 0.125, 0.2908], ["Ge", 0.3778, 0.375, 0.2908], ["Si", 0.1223, 0.625, 0.2908], ["Ge", 0.3778, 0.875, 0.2908], ["Si", 0.6223, 0.125, 0.2908], ["Ge", 0.8778, 0.375, 0.2908], ["Si", 0.6223, 0.625, 0.2908], ["Ge", 0.8778, 0.875, 0.2908], ["Si", 0.0027, 0.0, 0.2492], ["Ge", 0.2472, 0.25, 0.2492], ["Si", 0.0027, 0.5, 0.2492], ["Ge", 0.2472, 0.75, 0.2492], ["Si", 0.5027, 0.0, 0.2492], ["Ge", 0.7472, 0.25, 0.2492], ["Si", 0.5027, 0.5, 0.2492], ["Ge", 0.7472, 0.75, 0.2492], ["Si", 0.1223, 0.375, 0.2077], ["Ge", 0.3778, 0.125, 0.2077], ["Si", 0.1223, 0.875, 0.2077], ["Ge", 0.3778, 0.625, 0.2077], ["Si", 0.6223, 0.375, 0.2077], ["Ge", 0.8778, 0.125, 0.2077], ["Si", 0.6223, 0.875, 0.2077], ["Ge", 0.8778, 0.625, 0.2077], ["Si", 0.0027, 0.25, 0.1661], ["Ge", 0.2472, 0.0, 0.1661], ["Si", 0.0027, 0.75, 0.1661], ["Ge", 0.2472, 0.5, 0.1661], ["Si", 0.5027, 0.25, 0.1661], ["Ge", 0.7472, 0.0, 0.1661], ["Si", 0.5027, 0.75, 0.1661], ["Ge", 0.7472, 0.5, 0.1661], ["Si", 0.1223, 0.125, 0.1246], ["Ge", 0.3778, 0.375, 0.1246], ["Si", 0.1223, 0.625, 0.1246], ["Ge", 0.3778, 0.875, 0.1246], ["Si", 0.6223, 0.125, 0.1246], ["Ge", 0.8778, 0.375, 0.1246], ["Si", 0.6223, 0.625, 0.1246], ["Ge", 0.8778, 0.875, 0.1246], ["Si", 0.9965, 0.0026, 0.0834], ["Ge", 0.2533, 0.2415, 0.0836], ["Si", 0.9943, 0.5043, 0.0817], ["Ge", 0.2452, 0.7529, 0.0841], ["Si", 0.5, 0.0009, 0.0823], ["Ge", 0.7453, 0.2556, 0.082], ["Si", 0.5002, 0.5059, 0.0837], ["Ge", 0.7492, 0.7517, 0.0804], ["Si", 0.118, 0.3637, 0.0466], ["Ge", 0.3778, 0.1191, 0.0375], ["Si", 0.1141, 0.8727, 0.0437], ["Ge", 0.3943, 0.6477, 0.042], ["Si", 0.6137, 0.3823, 0.0414], ["Ge", 0.8786, 0.1313, 0.0406], ["Si", 0.6244, 0.8843, 0.04], ["Ge", 0.8721, 0.6259, 0.0336], ["Si", 0.0198, 0.2376, 0.0011], ["Ge", 0.2125, 0.0139, 0.9999], ["Si", 0.0411, 0.7184, 0.0012], ["Ge", 0.2431, 0.5126, 0.0193], ["Si", 0.5218, 0.2361, 0.0013], ["Ge", 0.7322, 0.0301, 0.9977], ["Si", 0.5153, 0.7677, 0.995], ["Ge", 0.7001, 0.5324, 0.9954], ["O", 0.086, 0.8942, 0.5351], ["Be", 0.7998, 0.1643, 0.7421], ["O", 0.6349, 0.3351, 0.6386], ["O", 0.2674, 0.2512, 0.9172], ["Be", 0.4649, 0.5945, 0.6614], ["O", 0.6944, 0.106, 0.7182], ["Be", 0.3964, 0.6391, 0.475], ["O", 0.9816, 0.9318, 0.9127], ["O", 0.4894, 0.9761, 0.5862], ["Si", 0.7419, 0.4606, 0.8996], ["O", 0.8783, 0.7686, 0.5278], ["O", 0.5211, 0.6037, 0.811], ["Si", 0.8415, 0.8937, 0.9202], ["Si", 0.7763, 0.1013, 0.561], ["O", 0.5991, 0.691, 0.8906], ["O", 0.9263, 0.3185, 0.526], ["O", 0.7041, 0.4802, 0.9452], ["O", 0.3014, 0.7452, 0.4562], ["Be", 0.1841, 0.2878, 0.8853], ["Si", 0.917, 0.3052, 0.5745], ["O", 0.3773, 0.7184, 0.7624], ["Be", 0.0127, 0.5634, 0.793], ["Be", 0.7727, 0.3471, 0.6397], ["Be", 0.6937, 0.6918, 0.6304], ["Be", 0.3406, 0.4173, 0.4867], ["Be", 0.4751, 0.6348, 0.7326], ["Si", 0.2909, 0.8543, 0.8619], ["Be", 0.5228, 0.7107, 0.5392], ["O", 0.819, 0.3065, 0.7366], ["O", 0.7124, 0.7104, 0.4569], ["O", 0.5595, 0.8269, 0.7918], ["Si", 0.5226, 0.4752, 0.7885], ["Si", 0.9285, 0.7791, 0.7645], ["Si", 0.4544, 0.7336, 0.8041], ["O", 0.4455, 0.4973, 0.7476], ["O", 0.3462, 0.3131, 0.5178], ["Si", 0.6496, 0.803, 0.7535], ["Si", 0.7933, 0.6562, 0.5408], ["O", 0.0522, 0.2768, 0.8904], ["O", 0.0426, 0.6881, 0.5745], ["Be", 0.1232, 0.9363, 0.8007], ["O", 0.0879, 0.6813, 0.4988], ["O", 0.7358, 0.9723, 0.5786], ["O", 0.2364, 0.1262, 0.7091], ["O", 0.7946, 0.2844, 0.4598], ["O", 0.2888, 0.8842, 0.711], ["O", 0.4103, 0.684, 0.6922], ["O", 0.6269, 0.8046, 0.6186], ["Si", 0.8812, 0.8079, 0.6785], ["O", 0.8772, 0.8821, 0.4308], ["Be", 0.1956, 0.9711, 0.5309], ["O", 0.6171, 0.8866, 0.7154], ["Be", 0.6822, 0.616, 0.6942], ["O", 0.0602, 0.2434, 0.7372], ["Be", 0.4768, 0.6432, 0.8786], ["O", 0.1934, 0.102, 0.5153], ["O", 0.1776, 0.8045, 0.8897], ["O", 0.0204, 0.3624, 0.6042], ["O", 0.145, 0.6046, 0.4284], ["O", 0.7831, 0.8495, 0.8764], ["O", 0.7791, 0.9956, 0.9477], ["O", 0.6203, 0.1116, 0.4324], ["O", 0.4578, 0.0665, 0.7236], ["Si", 0.9697, 0.3562, 0.9182], ["O", 0.3015, 0.5466, 0.4909], ["O", 0.2141, 0.355, 0.8415], ["Be", 0.1351, 0.1125, 0.4733], ["O", 0.3782, 0.9325, 0.888], ["O", 0.6366, 0.1556, 0.9877], ["Si", 0.4022, 0.2184, 0.9273], ["Be", 0.9538, 0.3311, 0.7133], ["O", 0.3766, 0.3851, 0.4374], ["Be", 0.3878, 0.4244, 0.7103], ["O", 0.4518, 0.8445, 0.9612], ["O", 0.7854, 0.8222, 0.7669], ["O", 0.115, 0.1365, 0.9877], ["O", 0.0129, 0.5078, 0.8376], ["O", 0.483, 0.7377, 0.4955], ["Be", 0.918, 0.448, 0.5001], ["O", 0.601, 0.5943, 0.649], ["O", 0.8865, 0.1039, 0.7679], ["O", 0.2437, 0.8934, 0.8194], ["O", 0.3775, 0.1932, 0.5883], ["O", 0.4486, 0.9433, 0.4501], ["Be", 0.4129, 0.9522, 0.9314], ["O", 0.5151, 0.5632, 0.4549], ["O", 0.2776, 0.9629, 0.586], ["Si", 0.2964, 0.7386, 0.7189], ["Si", 0.9472, 0.6797, 0.6095], ["O", 0.1131, 0.071, 0.7919], ["Be", 0.6029, 0.668, 0.4781], ["O", 0.0026, 0.2788, 0.8095], ["O", 0.7762, 0.7042, 0.674], ["O", 0.6498, 0.6616, 0.5324], ["O", 0.048, 0.4334, 0.6942], ["O", 0.8838, 0.3374, 0.6645], ["O", 0.2552, 0.3784, 0.7143], ["O", 0.5709, 0.2893, 0.7301], ["Si", 0.6365, 0.3187, 0.589], ["Si", 0.2146, 0.2481, 0.7344], ["O", 0.2113, 0.2257, 0.4587], ["O", 0.134, 0.6065, 0.9985], ["O", 0.8219, 0.9417, 0.6791], ["O", 0.1095, 0.4711, 0.7754], ["O", 0.0477, 0.0431, 0.45], ["O", 0.4296, 0.0855, 0.9427], ["Si", 0.6872, 0.375, 0.7362], ["O", 0.2857, 0.2526, 0.7758], ["Si", 0.0277, 0.7644, 0.5314], ["Si", 0.9924, 0.4273, 0.6485], ["Si", 0.6258, 0.9405, 0.6083], ["O", 0.66, 0.4375, 0.7796], ["O", 0.8114, 0.5903, 0.8823], ["Si", 0.4943, 0.4021, 0.8708], ["O", 0.0042, 0.4974, 0.9173], ["O", 0.836, 0.3524, 0.8968], ["O", 0.4464, 0.4599, 0.6711], ["O", 0.7993, 0.7596, 0.9394], ["Be", 0.3939, 0.8476, 0.4782], ["O", 0.9231, 0.6377, 0.7738], ["O", 0.8901, 0.1649, 0.5853], ["Si", 0.0122, 0.1619, 0.7796], ["O", 0.5256, 0.3774, 0.5675], ["O", 0.0453, 0.7654, 0.9558], ["Si", 0.3699, 0.0636, 0.6066], ["O", 0.8053, 0.661, 0.5929], ["O", 0.4536, 0.3041, 0.9646], ["O", 0.6139, 0.669, 0.7347], ["O", 0.195, 0.6371, 0.7192], ["O", 0.4251, 0.5178, 0.8863], ["Be", 0.9572, 0.5466, 0.8788], ["O", 0.0211, 0.8488, 0.7916], ["O", 0.8463, 0.5326, 0.5254], ["O", 0.5971, 0.6519, 0.9835], ["O", 0.8024, 0.1093, 0.5149], ["O", 0.9686, 0.5639, 0.6377], ["O", 0.9639, 0.7936, 0.7169], ["Si", 0.6888, 0.9866, 0.6902], ["O", 0.9563, 0.7978, 0.6373], ["Be", 0.2647, 0.2128, 0.503], ["O", 0.3333, 0.9051, 0.5185], ["Be", 0.5858, 0.45, 0.6631], ["Be", 0.4135, 0.2966, 0.5585], ["O", 0.3632, 0.0366, 0.653], ["O", 0.4523, 0.3821, 0.8203], ["O", 0.3883, 0.737, 0.848], ["Be", 0.559, 0.1549, 0.7254], ["O", 0.786, 0.3705, 0.5914], ["O", 0.9845, 0.4593, 0.4604], ["Si", 0.3391, 0.0242, 0.7012], ["Si", 0.38, 0.879, 0.563], ["Be", 0.3192, 0.3189, 0.8122], ["O", 0.2049, 0.9458, 0.9511], ["O", 0.4776, 0.2691, 0.888], ["Si", 0.7367, 0.7203, 0.8959], ["Be", 0.8426, 0.2261, 0.4968], ["O", 0.6233, 0.0246, 0.6484], ["O", 0.432, 0.7498, 0.5714], ["O", 0.9577, 0.3078, 0.9644], ["Si", 0.0882, 0.392, 0.818], ["O", 0.6365, 0.4321, 0.8681], ["Si", 0.1064, 0.8657, 0.9269], ["Be", 0.1922, 0.6301, 0.4775], ["O", 0.6885, 0.4715, 0.6999], ["O", 0.6576, 0.1836, 0.5739], ["Be", 0.154, 0.4971, 0.7248]]}, "definitions": "The barrier for holes is the channel's valence edge less the insulator's, and that for electrons is the insulator's conduction edge less the channel's. By our own rule, the glass's valence edge passes over one filled level for every 20 anions, which in oxides usually puts it 0.2 to 0.7 eV under the highest, and with nitrogen can put it further. Its conduction edge passes over up to as many empty levels that are spread over fewer than ten atoms.", "run_times": ["r²SCAN and HSE06 on the channel's crystal in our DFT code (8 atoms): 40 s on 16 vCPUs (AMD EPYC).", "melt, quench and vibrations of the glass with PET-MAD, 6 runs (130 atoms): 3,384 to 3,526 s each on 4 vCPUs (AMD EPYC).", "r²SCAN relaxation of the glass in our DFT code, 6 runs (130 atoms): 120 to 765 s each on 16 vCPUs (AMD EPYC, Intel Xeon).", "levels of the glass in our DFT code, once with HSE06 and twice with dielectric-dependent PBE0, 6 runs (130 atoms): 273 to 659 s each on 16 vCPUs (AMD EPYC, Intel Xeon).", "melt and quench of the insulator on the channel with PET-MAD, 10 runs (254 atoms): 1,217 to 1,879 s each on 16 vCPUs (AMD EPYC).", "r²SCAN relaxation of the stack in our DFT code, 10 runs (254 atoms): 165 to 442 s each on 16 vCPUs (AMD EPYC, Intel Xeon)."]}